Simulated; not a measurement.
{"formula": "CuNbO3", "space_group": "C2/m", "property": "surface energy and band edges", "of": {"face": "(1 1 1)", "termination": "O (out of CuO), with Cu (out of CuO) at 0.68 Å and NbO2 at 1.25 Å beneath it as cut"}, "method": {"name": "r²SCAN on a slab", "program": "dft"}, "notes": ["The cut isn't flat, but goes round some atoms.", "The cut breaks 10.1 Nb–O (2.00 to 2.25 Å) bonds per nm², for the two new faces together.", "The slab is bare and stoichiometric. A learned potential (PET-OMat) chose its cut and starting positions, from which r²SCAN relaxed it, with its middle held.", "The remaining notes are on the crystal's structure and ground state.", "r²SCAN binds monovalent Cu in oxides too weakly against divalent Cu and the metal, by about 0.1 eV for each Cu atom in our test against measurement. So it makes Cu₂O unstable against CuO and Cu, though the real one is stable.", "r²SCAN puts Cu's and Ag's filled d levels too high, so such a compound's gap is typically 0.8 to 1.5 eV too narrow, and can close."], "caution": "Some of these results are doubtful; see the notes after them.", "structure": {"cell": {"a": 9.544, "b": 8.55, "c": 6.745, "beta": 90.47}, "sites": [["Cu", "4g", 0, 0.1536, 0], ["Cu", "4i", 0.2185, 0, 0.2057], ["Nb", "4h", 0, 0.2014, 0.5], ["Nb", "4i", 0.252, 0, 0.7297], ["O", "4i", 0.1287, 0, 0.4435], ["O", "4i", 0.3161, 0, 0.9803], ["O", "8j", 0.0956, 0.1635, 0.761], ["O", "8j", 0.131, 0.3381, 0.3913]], "relaxed_in": "r²SCAN", "starting_structure": "a measured one from the Crystallography Open Database", "slab": {"atoms": 60, "thickness_A": 13.9, "surface_cell": {"a": 6.41, "b": 9.33, "gamma": 94.6}}}, "values": {"surface_energy_J_per_m2": null, "ionisation_energy_eV": null, "electron_affinity_eV": null}, "ground_state": {"method": "r²SCAN", "program": "dft", "energy_above_hull_meV_per_atom": 32, "magnetic_order": "none"}, "notes_on_the_results": {"notes": ["More than 3.5 Å below the face, neighbouring atoms move 0.6 Å against each other as the slab relaxes, so it may no longer be a piece of this crystal. So its figures are unreliable, and none is given as a value."], "on_the_method": {"known_error": "None applies, since it gives no value."}}, "run_times": {"this_property": ["The learned potential PET-OMat, screening and relaxations of candidate slabs, 4 runs: from 3.0 min (at most 128 atoms, 1 face) to 17 min (at most 128 atoms, 14 faces) on 16 vCPUs, summing to 30 min.", "r²SCAN relaxation in a fixed cell, 7 runs (cell with vacuum): from 98 s (40 atoms, 9 k-points, 7 steps) to 23 min (120 atoms, 4 k-points, 12 steps) on 16 vCPUs (AMD EPYC), summing to 45 min.", "r²SCAN single point, 11 runs: from 10 s (40 atoms, 36 k-points) to 2.4 min (120 atoms, 9 k-points, cell with vacuum) on 16 vCPUs, summing to 10 min.", "r²SCAN single point, 3 runs: from 13 s (20 atoms, 48 k-points) to 40 s (40 atoms, 4 k-points, cell with vacuum) on 4 vCPUs (AMD EPYC), summing to 84 s.", "r²SCAN single point with band energies, 3 runs (cell with vacuum): from 97 s (60 atoms, 12 k-points, bands at 20 k-points) to 7.8 min (120 atoms, 9 k-points, bands at 14 k-points) on 16 vCPUs (AMD EPYC), summing to 12 min.", "r²SCAN single point with band energies, 2 runs (20 atoms, bands at 1 k-point): 9 s (30 k-points) and 27 s (75 k-points) on 4 vCPUs (AMD EPYC).", "HSE06 single point with band energies (20 atoms, 75 k-points, bands at 5 k-points): 3.8 min on 16 vCPUs (Intel Xeon).", "HSE06 single point, 2 runs (40 atoms, cell with vacuum): 6.8 min (4 k-points) and 16 min (9 k-points) on 16 vCPUs (AMD EPYC).", "HSE06 single point (80 atoms, 4 k-points, cell with vacuum): 2.2 h on 32 vCPUs (AMD EPYC).", "Together these used 105 vCPU-hours.", "These runs were for 4 cuts of its faces together."]}}